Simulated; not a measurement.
{"formula": "YbHfRh2", "space_group": "P4/mmm", "property": "magnetic ground state among collinear orders", "method": {"name": "r²SCAN", "program": "dft", "known_error": "On compounds of Ce, Yb and the actinides in our tests, it told rightly whether a magnet has a net moment or is an antiferromagnet in 29 of 41, and gave moments to 30 of 43 that have no magnetic order. Its competing phases and elements may have used any of our builds. Put on one zero, their energies agreed within 0.13 meV per atom in nine of ten, but about one magnetic run in fifty ended in another state."}, "notes": ["The moments are spins alone, and a site's is that within a sphere whose radius is about 0.4 of its atom's shortest bond.", "The values with spin–orbit coupling rest on a further run, with no atom moved and the spins started along c. All the others leave it out.", "r²SCAN binds trivalent Yb too weakly, by about 0.6 eV for each Yb atom beyond its usual error, and divalent YbCl₂ by 0.4, in our tests against measurement. It also puts Yb's filled 4f levels too high, which narrows the gap of a compound of divalent Yb or closes it."], "caution": "Some of these results are doubtful; see the notes after them.", "values": {"magnetic_order": "ferromagnetic", "kind_of_order_is_decided_in_this_method": false, "net_moment_μB_per_formula_unit": 0.35, "magnetisation_T": 0.056, "site_moments_μB": {"Yb": 0.34}, "spin_polarisation_at_fermi_level_percent": -66, "with_spin_orbit": {"sizes_of_spin_moments_μB": {"Yb": 0.22}, "net_spin_moment_μB_per_formula_unit": 0.23}, "without_it_on_the_same_k_points": {"sizes_of_spin_moments_μB": {"Yb": 0.35}, "net_spin_moment_μB_per_formula_unit": 0.37}, "list_of_orders": [{"order": "parallel spins", "energy_meV_per_magnetic_atom": 0}, {"order": "spins opposed in half of the Yb–Yb pairs at 3.25 Å and none at 6.91 Å", "energy_meV_per_magnetic_atom": 1.8}, {"order": "spins opposed in all of the Yb–Yb pairs at 3.25 Å and none at 6.91 Å", "energy_meV_per_magnetic_atom": 2.7}, {"order": "spins opposed in none of the Yb–Yb pairs at 3.25 Å and all at 6.91 Å", "energy_meV_per_magnetic_atom": 7.9}]}, "structure": {"cell": {"a": 3.246, "c": 6.939}, "sites": [["Yb", "1a", 0, 0, 0], ["Hf", "1b", 0, 0, 0.5], ["Rh", "2h", 0.5, 0.5, 0.2795]], "relaxed_in": "r²SCAN", "starting_structure": "a guess, made by putting other elements into another crystal's structure, and relaxing or resizing it with learned potentials"}, "ground_state": {"method": "r²SCAN", "program": "dft", "energy_above_hull_meV_per_atom": 0}, "notes_on_the_results": {"notes": ["By their coarse meshes of k-points, the list's energies can be several meV off.", "The polarisation is averaged over about 0.1 eV, and is negative since it favours the minority spin.", "The magnetic order is undecided, since the lowest states are too close to rank with confidence. One of them has opposed spins and no net moment, and the values are for another. DFT often gives a metal weak moments that the real one lacks, so this one's may not be real.", "This is the lowest state found from seven collinear starts. The list's distances and energies, per Yb, are from rougher runs with fewer k-points, on the structure relaxed from parallel spins. With the two compared states relaxed and with the full k-points, the best other state lies 0.9 meV per Yb higher. The list leaves out further states, from +8.9 up.", "Spin–orbit coupling takes the ground state's density of states at the Fermi level from 1.29 to 1.67 per eV per atom. So large a change may come from a sharp peak, and is then unreliable."]}}